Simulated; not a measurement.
{"film": "Rh", "face": "Rh(111)", "precursor": "Rh(acac)3", "co_reactants": ["N2H4"], "abbreviations": {"Hacac": "acetylacetone (enol), C5H8O2", "acac": "acetylacetonate, C5H7O2"}, "about": "A calculated cycle of thermal atomic layer deposition (ALD), in growth on one face of the film itself, so it says nothing of nucleation on another material. Its values are calculated, and use a measurement only where they say so. The precursor and the process may never have been tried, and volatility wasn't calculated. * marks an adsorbed species, (g) a gas and (s) a solid. Formulas show which atoms are joined, and no multiple bonds.", "caveat": "In rev-vdW-DF2's tests of this slab with Cl, CO and an adatom, a finer k-mesh than the energies' moved an energy of adsorption by up to 0.01 eV (0.6%), a wider cell (where the site was the same) by 0.04 eV (2.1%), and more held layers by 0.06 eV (3.0%), where the percentages are of those energies' mean size. The clean slab has no moment in rev-vdW-DF2, but r²SCAN+rVV10 has a magnetic state that is 3 meV an atom lower, which isn't used.", "series": ["Thermal ALD on Rh(111) with N2H4, in which the metal's precursor changes", "Thermal ALD on Rh(111) from Rh(acac)3, in which the co-reactant changes", "Thermal ALD from Rh(acac)3 and N2H4, in which the film or its face changes"], "conditions": "Rh(acac)3 at 10 Pa for 2 s, then N2H4 at 100 Pa for 10 s, each followed by 5 s in vacuum.", "method": {"slab": "The slab was cut from the crystal at rev-vdW-DF2's lattice (a = 3.811 Å), and is 6.6 Å thick, with its lowest 50% of atoms held.", "dft": "Plane-wave PAW DFT in our DFT code. Each adsorbed fragment and each step was calculated alone on a slab about 11 to 14 Å wide. Learned potentials proposed poses and paths, and rev-vdW-DF2 gave the structures and the adsorbates' harmonic vibrations. r²SCAN+rVV10, optB88-vdW and RPBE are single points on those. optB88-vdW is close kin to rev-vdW-DF2, so their agreement shows little. RPBE has no dispersion, and can leave a molecule unbound on those structures, which acts as a false barrier to its landing, so its kinetics means little for bulky precursors. r²SCAN+rVV10 would make this slab a magnet, so for states with a moment it ran without spin, and rev-vdW-DF2's change with spin was added. ", "network": "The steps were listed by rule: the loss of each ligand, the scissions of small fragments, chosen transfers of H and of ligands, and the ways to volatile products. A step outside that list may be faster. A metal complex or silane that any of our cycles doses is taken only in the pose in which it lands, even where a step makes it on the face. Some have a form that is lower by 0.2 to about 2 eV, so such a step can be far too slow. A larger ligand breaks down only by the one or two routes that a rough search with the learned potential PET-MAD found easiest, and takes H in one order. That choice matters: for one Ru precursor, adding other cycles' carbon fragments cut the growth 7 to 600 times, and the precursor's own deposition thousands of times.", "rates": "Harmonic transition-state theory, on the adsorbates' own modes less a saddle's lowest, with those under 50 cm⁻¹ raised to that, and ideal gases with their full entropy. There's no tunnelling, and equivalent paths count once. Diffusion and a molecule's landing in its adsorbed state are assumed to have no barrier. An atom joins or leaves a solid, with no barrier, as a bare adatom. On a flat face a lone one usually lies well above the solid, so the last ligand may leave more easily at a real step or island. A metal atom can also do so with one of the face's O, as at a kink, and in a further run with one halogen. Either can give etching, which may or may not be real. Where DFT's layers of a compound film's own elements, or of Al or Zn, gather into islands, atoms also pass straight between those and the solids, which can speed etching as well as growth, though a step's values are a lone adatom's. Other atoms first have to leave theirs.", "simulation": "Our own mean-field rate equations, with 15 sites a nm² and nothing fitted to measurements, ran from the clean face for up to 100 cycles. Residues can go on building up for thousands, so even a growth that isn't marked as still changing may later fall, or stop. By-products never return, one with a metal, Si or B but no C or H leaves no faster than its vapour pressure in that functional allows (where it isn't also a reactant, and the calculated solids and 100 Pa of O2 can make it up; RPBE's is often many powers of ten above the others', and can give false etching), and the face keeps its structure. In a cycle, residues stay on top and block the face, and a solid that their chemical potentials favour is only noted. The precursor was also run by itself, on the steps that all its cycles on this face share, and once more with its metal's carbides, nitrides, oxides and phosphides free to grow and one atomic layer of the film within reach. Any carbon of its own can also become graphite, with no barrier, in a third such run, and in no other. In those three its own O, and its N except on a nitride, are crowded as its other fragments are. No other solid has a surface of its own, so the model can miss the growth of an oxide that ends a real window. The cycles ended sooner only where they repeated exactly, or were very slow to integrate. Any others are marked as still changing if their deposit varied by over 5% plus 0.005 atoms a nm² in the last 30, unless they swing. A swing's mean can depend on the time steps. Bare foreign adatoms that are under 1e-20 a site name no solid, unless the face also holds islands of them, or bare carbon chains.", "crowding": "A fragment's binding weakens as in DFT's layers of it, or of one with the same two or more atoms other than H, and steeply beyond the densest, which a small cell can make too sharp for a large ligand. Any other, and NH3, is raised by the layer's spreading pressure times its van der Waals footprint, and if it's volatile by at most its binding. Any attraction in DFT's layers is left out, unless single atoms gather into islands. A gas with a calculated vapour pressure counts as volatile above 1e-4 Pa, a sharp switch that can itself start or stop the growth. Only this cycle's own layers lend their curves, so another cycle on this face may crowd the same fragment differently. A molecule that may lie on top of the layer takes almost no room, so one that evaporates slowly can pile up past a layer. A metal complex's saddle is raised as its reactants are, and any other by the mean of its two sides. There are no hydrogen bonds between unlike species, so NH3 and H2O are hindered too much. In 5678 of our rev-vdW-DF2 calculations of a fragment or a saddle in a layer of another, made after this rule was chosen, the mean rise was 0.52 eV, and 0.80 eV by this rule, whose mean error was 0.50 eV (77% of the rises' mean size). 40% of those layers were of O, CO, Cl or F, and 75% on pure metals. A full layer can jam, since a step's products need their whole size in it, which can give a false lack of growth. Growth can be very sensitive to those sizes: making one residue 7% smaller cut one cycle's a hundredfold, and giving fragments that differ only in H their own sizes, in place of one, moved some onsets by over 200 K, in several functionals alike. The model also assumes that H crowds only H, that bare metal atoms crowd only each other, that a co-reactant's own O, N, halogen, Si, B, Al or Zn species crowd only each other (but for O beside a halide or oxide precursor), and that all the rest crowd each other. In DFT's layers those groups do crowd each other. The assumption stands in for a real layer's defects and for reactions on top of it, so the groups' amounts can add up to more than a real face holds. One further run has a single group. Where a layer was calculated in two cells, and its lone fragment binds more strongly in the wider one than in the narrower, that gain is left out, as is any smaller repulsion."}, "checks_against_measurements": ["This model missed our pass mark against published processes (70% of each outcome right, and temperatures within 50 K, better than guessing their median and 75% in order). So did an earlier version, whose cases guided its changes. It ran at its own doses, on flat faces, and is fitted to no case, but wasn't built blind to any. Growth counted, self-limited or not, at any temperature that the paper tried, unless one foreign solid stayed favoured. The figures are rev-vdW-DF2's. Its new cases are too few for a pass. Of 6 processes that grew the metal, it grew it in 3, but all of those are just old cases with one more dose. In 6 that grew an oxide or a nitride, it grew no metal, but nothing else either. For 7 precursors, its temperatures of decomposition were a mean 219 K from the published ones (42% of the absolute temperature; +162 K with its sign), or 120 K (23%; +40 K) if their carbon can become graphite, against 85 K for guessing their median. Many of the published ones are only upper bounds, and one is disputed. On the old cases, which are no test of the changes, it grew the metal in 19 of the 24 that did (RPBE in 4, and rev-vdW-DF2 in 2 if every adsorbate crowds every other), and wrongly in 3 of the 11 that didn't. It was off by 78 K (16%; +58 K) in 18 lowest reported temperatures of growth, against 47 K for guessing, and by 267 K (50%; +255 K) in 8 of decomposition, or 126 K (24%; +37 K) with graphite, against 86 K. Temperatures outside 50 to 650 °C count as those ends, and without graphite 9 of the 15 precursors didn't decompose below 650 °C. Most of the processes that grew the metal burn the ligands of Ru, Rh or Ir, and none confirms the model's growth from a chloride, or of a silicide or an aluminide.", "Against the tabulated enthalpies of 26 whole reactions of 12 precursors (halides, carbonyls and RuO₄), for each molecule of precursor, the mean absolute error was 1.57 eV (47% of the mean size) in rev-vdW-DF2, 1.59 (47%) in r²SCAN+rVV10, 1.94 (57%) in optB88-vdW and 1.76 (52%) in RPBE. Every one was too far uphill in every method, so the methods' spread doesn't show this error. VASP repeated three of them in all but RPBE, and was a further 0.05 to 0.36 eV uphill (2% to 13% of the error). In rev-vdW-DF2, 93 differences between them of over 0.3 eV (5.1 on average) were 15% off, and 95% had the right sign. So rev-vdW-DF2 missed our pass mark (0.5 eV and 15%). For 3 that burn two precursors' ligands, the mean absolute error was 5.53 eV (8.9% of the mean size) in rev-vdW-DF2, 4.46 (7.1%) in r²SCAN+rVV10, 5.67 (9.1%) in optB88-vdW and 4.88 (7.8%) in RPBE. So rev-vdW-DF2 missed our pass mark (the same).", "Against 15 barriers of small molecules on Ru, Rh, Ir and NiAl, derived from measurements (three are those of functionals that match molecular beams, one of them RPBE), the mean absolute error was 0.41 eV (46% of the mean size) in rev-vdW-DF2, 0.50 (55%) in r²SCAN+rVV10, 0.35 (39%) in optB88-vdW and 0.16 (18%) in RPBE. On average rev-vdW-DF2 put the 7 from the gas 0.56 eV (77%) too low, the 5 splittings on the surface 0.29 eV (31%) too low and the 3 recombinations 0.28 eV (22%) too high. In rev-vdW-DF2, 29 differences between them of over 0.2 eV (0.87 on average) were 58% off, and 86% had the right sign. So rev-vdW-DF2 missed our pass mark (0.2 eV and 25%, with differences under 50% off and 85% right in sign). RPBE met it. Trends between faces are barely tested. No measured case had a halogen, a precursor or a large ligand, or was on Mo or a silicide.", "Against 9 binding energies of H, O and small molecules on Ru, Rh and Ir, derived from measurements, the mean absolute error was 0.33 eV (29% of the mean size) in rev-vdW-DF2, 0.49 (43%) in r²SCAN+rVV10, 0.33 (29%) in optB88-vdW and 0.29 (25%) in RPBE. In rev-vdW-DF2, all of them were too strong. RPBE's error is mostly that of NH₃ and two alkanes, which it binds too weakly or not at all. In rev-vdW-DF2, 7 differences between them of over 0.2 eV (0.61 on average) were 25% off, and 100% had the right sign. So rev-vdW-DF2 missed our pass mark (0.2 eV and 25%, with differences under 50% off and 85% right in sign). Trends between faces are barely tested. No measured case had a halogen, a precursor or a large ligand, or was on Mo or a compound."], "this_network": {"fragments": 65, "steps": {"with a saddle": 100, "with an estimated top": 3}, "layers": 17}, "how_steps_are_given": "Each functional's list is the reaction energy and the barrier (electronic, in eV), and log10 of the rate constant per second at 200, 300 and 400 °C. All are for the bare face, and count from reactants that lie apart, so crowding changes them. A rate is the constant times each reactant's coverage, and a landing's is for one site at its dose's pressure. The bonds and the prefactor are rev-vdW-DF2's, and the prefactor goes with the electronic barrier at 300 °C. The lists of fastest steps rank only scissions, chosen transfers and desorption, and not additions or most other reverse steps, which may be faster.", "cycle": {"simulation": "rev-vdW-DF2's at 325 °C", "outcome": "self-limited growth", "its last cycle's balance for each Rh atom, to two figures, without traces but with side reactions, which an endless supply of gas can make huge": "Rh(acac)3(g) + 360 N2H4(g) → Rh(s) + 130 NHNH(g) + 9 HCN(g) + 6 CO(g) + 600 H2(g) + 230 N2(g) + 1.9 NH3(g)", "route": "One closed route along that cycle's net flows, for one unit of Rh. Others run beside it, so its net reaction needn't be the balance.", "net": {"reaction": "Rh(acac)3(g) + 9/2 N2H4(g) → Rh(s) + 9 HCN(g) + 6 CO(g) + 15 H2(g)", "electronic energy, and free energy at 200, 300 and 400 °C with each gas at 1 bar, in eV": {"rev-vdW-DF2": [20.15, -0.78, -4.24, -7.74], "r²SCAN+rVV10": [22.83, 1.9, -1.56, -5.06], "optB88-vdW": [19.06, -1.87, -5.34, -8.83], "RPBE": [16.41, -4.52, -7.99, -11.49]}, "agreement": "The functionals agree on the sign at 300 °C, where they differ by up to 6.43 eV, or 134% of its mean size.", "by_other_methods": {"about": "Enthalpy at 298 K, partly from measurement. The gases and the solid's free atoms are in each method, in Gaussians, with rev-vdW-DF2's vibrations. The atoms condense by their elements' measured enthalpies of sublimation (CRC Handbook, 2000), and a compound forms from its elements in rev-vdW-DF2. It has no spin–orbit coupling, whose lowering of a heavy atom would put deposition further downhill. No rate or simulation uses it. Against the tabulated enthalpies of 12 reductions of gaseous halides and oxides by H₂, the mean absolute error was 0.46 eV (20% of the mean size) in ωB97M-V, 0.55 (23%) in ωB97M(2) and 0.35 (15%) in CCSD(T). So ωB97M-V missed our pass mark (0.5 eV and 15%). On the 26 reactions by which the slabs' methods were checked, the mean absolute error was 0.72 eV (21% of the mean size) in ωB97M-V, 0.85 (25%) in ωB97M(2) and 0.32 (9.4%) in CCSD(T). On the 3 that burn ligands, the mean absolute error was 1.68 eV (2.7% of the mean size) in ωB97M-V, 1.68 (2.7%) in ωB97M(2) and 0.32 (2.1%) in CCSD(T) (on the 1 that gave a value). No scored case had Rh or Ir.", "enthalpy_at_25_°C_eV": {"ωB97M-V": 13.55, "ωB97M(2)": 12.84}}}, "doses": [{"dose": "Rh(acac)3", "sum": "Rh(acac)3(g) → Rh(s) + 6 CO(g) + 21/2 H2(g) + 9 C*", "steps": [{"step": "Rh(acac)3(g) → Rh(acac)3*", "rev-vdW-DF2": [-2.44, 0.0, 3.6, 3.6, 3.5], "r²SCAN+rVV10": [-3.27, 0.0, 3.6, 3.6, 3.5], "optB88-vdW": [-2.52, 0.0, 3.6, 3.6, 3.5], "RPBE": [1.55, 1.55, -21.9, -19.1, -17.1]}, {"step": "Rh(acac)3* → Rh(CH3C(O)CHC(CH2)O)(acac)2* + H*", "rev-vdW-DF2": [-1.2, 0.39, 10.1, 10.6, 10.9], "r²SCAN+rVV10": [-1.55, 0.33, 10.7, 11.1, 11.4], "optB88-vdW": [-1.04, 0.5, 8.9, 9.6, 10.1], "RPBE": [0.23, 0.5, 8.9, 9.6, 10.1], "bonds_at_the_saddle": "C–H 1.39 Å", "log10_prefactor": 14.0}, {"step": "Rh(CH3C(O)CHC(CH2)O)(acac)2* → Rh(acac)2* + CH3C(O)CHC(CH2)O*", "rev-vdW-DF2": [-0.39, 0.96, 4.5, 6.2, 7.5], "r²SCAN+rVV10": [-0.4, 1.09, 3.1, 5.1, 6.5], "optB88-vdW": [-0.33, 0.92, 5.0, 6.6, 7.8], "RPBE": [-0.82, 0.56, 8.7, 9.8, 10.5], "bonds_at_the_saddle": "Rh–O 2.72 Å", "log10_prefactor": 14.7}, {"step": "Rh(acac)2* → Rh(CH3C(O)CHC(CH2)O)(acac)* + H*", "rev-vdW-DF2": [-0.42, 0.42, 10.5, 11.1, 11.5], "r²SCAN+rVV10": [-0.53, 0.39, 10.7, 11.3, 11.7], "optB88-vdW": [-0.36, 0.47, 9.9, 10.6, 11.1], "RPBE": [-0.28, 0.41, 10.6, 11.2, 11.6], "bonds_at_the_saddle": "C–H 1.41 Å", "log10_prefactor": 14.8}, {"step": "Rh(CH3C(O)CHC(CH2)O)(acac)* → Rh(acac)* + CH3C(O)CHC(CH2)O*", "note": "Its top is the highest of several saddles.", "rev-vdW-DF2": [0.93, 1.29, 0.2, 2.7, 4.3], "r²SCAN+rVV10": [1.1, 1.36, -0.5, 2.1, 3.8], "optB88-vdW": [0.89, 1.26, 0.6, 2.9, 4.6], "RPBE": [0.27, 1.07, 2.7, 4.7, 6.0], "bonds_at_the_saddle": "Rh–O 2.47 Å", "log10_prefactor": 14.0}, {"step": "Rh(acac)* → Rh(CH3C(O)CHC(CH2)O)* + H*", "rev-vdW-DF2": [-0.53, 0.35, 9.9, 10.3, 10.6], "r²SCAN+rVV10": [-0.7, 0.29, 10.5, 10.8, 11.0], "optB88-vdW": [-0.42, 0.46, 8.8, 9.4, 9.8], "RPBE": [-0.15, 0.61, 7.1, 8.0, 8.7], "bonds_at_the_saddle": "C–H 1.40 Å", "log10_prefactor": 13.4}, {"step": "Rh(CH3C(O)CHC(CH2)O)* → Rh* + CH3C(O)CHC(CH2)O*", "rev-vdW-DF2": [0.39, 0.71, 5.3, 6.6, 7.6], "r²SCAN+rVV10": [0.37, 0.68, 5.6, 6.9, 7.8], "optB88-vdW": [0.41, 0.71, 5.3, 6.6, 7.6], "RPBE": [0.4, 0.77, 4.7, 6.2, 7.2], "bonds_at_the_saddle": "Rh–O 2.38 Å", "log10_prefactor": 12.9}, {"step": "CH3C(O)CHC(CH2)O* → CH2C(O)CHC(CH2)O* + H*", "times": "3", "rev-vdW-DF2": [-0.4, 0.26, 10.7, 10.9, 11.1], "r²SCAN+rVV10": [-0.52, 0.2, 11.3, 11.4, 11.6], "optB88-vdW": [-0.29, 0.39, 9.3, 9.8, 10.2], "RPBE": [-0.12, 0.52, 7.9, 8.7, 9.2], "bonds_at_the_saddle": "C–H 1.44 Å", "log10_prefactor": 13.2}, {"step": "CH2C(O)CHC(CH2)O* → CH2C(O)CHC(CH)O* + H*", "times": "3", "rev-vdW-DF2": [0.54, 1.13, 3.2, 5.1, 6.4], "r²SCAN+rVV10": [0.63, 1.24, 2.0, 4.1, 5.5], "optB88-vdW": [0.62, 1.2, 2.4, 4.4, 5.8], "RPBE": [0.38, 0.99, 4.7, 6.3, 7.4], "bonds_at_the_saddle": "C–H 1.58 Å", "log10_prefactor": 15.0}, {"step": "CH2C(O)CHC(CH)O* → CH2C(O)CHCO* + CH*", "times": "3", "rev-vdW-DF2": [-0.68, 0.52, 7.8, 8.7, 9.4], "r²SCAN+rVV10": [-0.86, 0.52, 7.8, 8.7, 9.4], "optB88-vdW": [-0.59, 0.6, 7.0, 8.1, 8.8], "RPBE": [-0.45, 0.65, 6.4, 7.6, 8.4], "bonds_at_the_saddle": "C–C 1.82 Å", "log10_prefactor": 13.3}, {"step": "CH2C(O)CHCO* → CH2C(CH)O* + CO*", "times": "3", "rev-vdW-DF2": [-0.26, 0.82, 5.4, 6.9, 7.9], "r²SCAN+rVV10": [-0.28, 0.91, 4.4, 6.1, 7.3], "optB88-vdW": [-0.23, 0.81, 5.5, 7.0, 8.0], "RPBE": [-0.44, 0.6, 7.7, 8.8, 9.6], "bonds_at_the_saddle": "C–C 1.83 Å", "log10_prefactor": 14.1}, {"step": "CH2C(CH)O* → CH2C(C)O* + H*", "times": "3", "rev-vdW-DF2": [-0.1, 0.45, 10.3, 10.9, 11.4], "r²SCAN+rVV10": [-0.17, 0.56, 9.1, 10.0, 10.6], "optB88-vdW": [-0.02, 0.47, 10.1, 10.8, 11.3], "RPBE": [-0.04, 0.23, 12.6, 12.9, 13.1], "bonds_at_the_saddle": "C–H 1.55 Å", "log10_prefactor": 14.9}, {"step": "CH2C(C)O* → CH2CO* + C*", "times": "3", "rev-vdW-DF2": [-0.29, 0.55, 8.4, 9.3, 10.0], "r²SCAN+rVV10": [-0.39, 0.65, 7.3, 8.5, 9.3], "optB88-vdW": [-0.27, 0.54, 8.5, 9.4, 10.1], "RPBE": [-0.27, 0.39, 10.1, 10.8, 11.2], "bonds_at_the_saddle": "C–C 1.99 Å", "log10_prefactor": 14.2}, {"step": "CH2CO* → CHCO* + H*", "times": "3", "rev-vdW-DF2": [-0.17, 0.5, 9.6, 10.3, 10.8], "r²SCAN+rVV10": [-0.14, 0.56, 8.9, 9.7, 10.3], "optB88-vdW": [-0.12, 0.55, 9.0, 9.8, 10.4], "RPBE": [-0.26, 0.4, 10.6, 11.2, 11.6], "bonds_at_the_saddle": "C–H 1.54 Å", "log10_prefactor": 14.7}, {"step": "CHCO* → CO* + CH*", "times": "3", "rev-vdW-DF2": [-1.19, 0.24, 11.0, 11.4, 11.7], "r²SCAN+rVV10": [-1.33, 0.2, 11.4, 11.8, 12.0], "optB88-vdW": [-1.13, 0.32, 10.1, 10.7, 11.0], "RPBE": [-1.11, 0.31, 10.2, 10.8, 11.1], "bonds_at_the_saddle": "C–C 1.59 Å", "log10_prefactor": 13.5}, {"step": "CO* → CO(g)", "times": "6", "rev-vdW-DF2": [2.1, 2.1, -5.7, -1.9, 0.7], "r²SCAN+rVV10": [2.3, 2.3, -7.8, -3.7, -0.8], "optB88-vdW": [2.0, 2.0, -4.6, -1.0, 1.5], "RPBE": [1.58, 1.58, -0.2, 2.7, 4.6], "log10_prefactor": 16.6}, {"step": "CH* → C* + H*", "times": "6", "rev-vdW-DF2": [0.28, 1.03, 3.5, 5.2, 6.4], "r²SCAN+rVV10": [0.17, 0.98, 3.9, 5.6, 6.8], "optB88-vdW": [0.35, 1.09, 2.8, 4.6, 5.9], "RPBE": [0.37, 1.1, 2.7, 4.5, 5.9], "bonds_at_the_saddle": "C–H 1.61 Å", "log10_prefactor": 14.2}, {"step": "2 H* → H2*, with no saddle by assumption", "times": "21/2", "note": "Many starts of H2* fell apart as they relaxed on the learned potential PET-MAD, so the simulation lets it split and rejoin with no saddle, beside any path that has one. DFT didn't test that.", "reaction_energy_eV": {"rev-vdW-DF2": 0.57, "r²SCAN+rVV10": 0.62, "optB88-vdW": 0.53, "RPBE": 0.53}}, {"step": "H2* → H2(g)", "times": "21/2", "rev-vdW-DF2": [0.47, 0.47, 9.4, 10.2, 10.7], "r²SCAN+rVV10": [0.65, 0.65, 7.4, 8.6, 9.3], "optB88-vdW": [0.39, 0.39, 10.3, 10.9, 11.3], "RPBE": [0.22, 0.22, 12.0, 12.3, 12.6], "log10_prefactor": 14.3}, {"step": "Rh* → Rh(s)", "reaction_energy_eV": {"rev-vdW-DF2": -1.55, "r²SCAN+rVV10": -1.62, "optB88-vdW": -1.47, "RPBE": -1.36}}]}, {"dose": "N2H4", "sum": "9/2 N2H4(g) + 9 C* → 9 HCN(g) + 9/2 H2(g)", "steps": [{"step": "N2H4(g) → N2H4*", "times": "9/2", "rev-vdW-DF2": [-1.56, 0.0, 5.2, 5.1, 5.1], "r²SCAN+rVV10": [-1.76, 0.0, 5.2, 5.1, 5.1], "optB88-vdW": [-1.52, 0.0, 5.2, 5.1, 5.1], "RPBE": [-0.6, 0.0, 5.2, 5.1, 5.1]}, {"step": "N2H4* → 2 NH2*", "times": "9/2", "rev-vdW-DF2": [-1.3, 0.39, 9.8, 10.4, 10.8], "r²SCAN+rVV10": [-1.44, 0.49, 8.8, 9.5, 10.1], "optB88-vdW": [-1.33, 0.33, 10.4, 10.9, 11.2], "RPBE": [-1.26, 0.33, 10.4, 10.9, 11.2], "bonds_at_the_saddle": "N–N 2.05 Å", "log10_prefactor": 13.8}, {"step": "NH2* → NH* + H*", "times": "9", "rev-vdW-DF2": [-0.28, 0.91, 5.2, 6.6, 7.6], "r²SCAN+rVV10": [-0.34, 0.91, 5.1, 6.5, 7.6], "optB88-vdW": [-0.22, 0.98, 4.4, 6.0, 7.1], "RPBE": [-0.19, 1.01, 4.0, 5.7, 6.8], "bonds_at_the_saddle": "N–H 1.41 Å", "log10_prefactor": 14.6}, {"step": "NH* → H* + N*", "times": "9", "rev-vdW-DF2": [0.08, 1.17, 2.4, 4.3, 5.7], "r²SCAN+rVV10": [-0.01, 1.18, 2.2, 4.2, 5.6], "optB88-vdW": [0.15, 1.23, 1.8, 3.8, 5.3], "RPBE": [0.13, 1.2, 2.0, 4.0, 5.4], "bonds_at_the_saddle": "N–H 1.46 Å", "log10_prefactor": 14.6}, {"step": "C* + N* → CN*", "times": "9", "rev-vdW-DF2": [0.47, 1.88, -6.2, -2.8, -0.4], "r²SCAN+rVV10": [0.58, 2.05, -8.1, -4.3, -1.6], "optB88-vdW": [0.36, 1.87, -6.2, -2.8, -0.3], "RPBE": [0.3, 1.81, -5.5, -2.2, 0.2], "bonds_at_the_saddle": "C–N 1.84 Å", "log10_prefactor": 13.7}, {"step": "CN* + H* → HCN*", "times": "9", "rev-vdW-DF2": [-0.02, 0.82, 4.6, 6.1, 7.2], "r²SCAN+rVV10": [0.11, 0.87, 4.0, 5.6, 6.8], "optB88-vdW": [-0.05, 0.84, 4.4, 5.9, 7.0], "RPBE": [-0.04, 0.81, 4.6, 6.1, 7.2], "bonds_at_the_saddle": "C–H 1.44 Å", "log10_prefactor": 13.3}, {"step": "HCN* → HCN(g)", "times": "9", "rev-vdW-DF2": [1.53, 1.53, 0.9, 3.6, 5.5], "r²SCAN+rVV10": [1.79, 1.79, -1.9, 1.4, 3.6], "optB88-vdW": [1.42, 1.42, 2.1, 4.7, 6.4], "RPBE": [0.79, 0.79, 8.8, 10.2, 11.1], "log10_prefactor": 17.1}, {"step": "2 H* → H2*", "times": "9/2", "rev-vdW-DF2": [0.57, 0.59, 7.6, 8.9, 9.8], "r²SCAN+rVV10": [0.62, 0.63, 7.1, 8.5, 9.4], "optB88-vdW": [0.53, 0.57, 8.1, 9.3, 10.1], "RPBE": [0.53, 0.55, 8.1, 9.3, 10.1], "bonds_at_the_saddle": "H–H 1.17 Å", "log10_prefactor": 14.1}, {"step": "H2* → H2(g)", "times": "9/2", "values": "as above"}]}]}, "competing_reactions": {"fastest_steps_of_each_reactant_and_ligand": {"Rh(acac)3*": [{"step": "Rh(acac)3* → Rh(CH3C(O)CHC(CH2)O)(acac)2* + H*", "values": "as above"}, {"step": "Rh(acac)3* → Rh(acac)2* + acac*", "note": "Its top isn't a converged saddle, but is held where a learned potential's was.", "rev-vdW-DF2": [-1.3, 0.82, 5.0, 6.5, 7.5], "r²SCAN+rVV10": [-1.54, 0.94, 3.7, 5.4, 6.6], "optB88-vdW": [-1.12, 0.77, 5.5, 6.9, 7.9], "RPBE": [-0.33, 0.83, 4.8, 6.4, 7.4], "log10_prefactor": 13.7}, {"step": "Rh(acac)3* → Rh(acac)3(g)", "rev-vdW-DF2": [2.44, 2.44, -4.0, 0.6, 3.9], "r²SCAN+rVV10": [3.27, 3.27, -12.9, -6.7, -2.4], "optB88-vdW": [2.52, 2.52, -4.8, 0.0, 3.3], "RPBE": [-1.55, 0.0, 13.0, 13.1, 13.1], "log10_prefactor": 22.1}], "N2H4*": [{"step": "acac* + N2H4* → Hacac* + NH2NH*", "rev-vdW-DF2": [-0.29, 0.26, 10.4, 10.7, 10.9], "r²SCAN+rVV10": [-0.32, 0.28, 10.3, 10.6, 10.8], "optB88-vdW": [-0.24, 0.29, 10.2, 10.5, 10.7], "RPBE": [-0.22, 0.37, 9.3, 9.8, 10.1], "bonds_at_the_saddle": "N–H 1.57 Å, O–H 1.08 Å", "log10_prefactor": 13.0}, {"step": "N2H4* → 2 NH2*", "values": "as above"}, {"step": "N2H4* → NH2NH* + H*", "rev-vdW-DF2": [-0.4, 0.83, 5.9, 7.1, 8.0], "r²SCAN+rVV10": [-0.5, 0.88, 5.4, 6.7, 7.6], "optB88-vdW": [-0.35, 0.86, 5.7, 6.9, 7.8], "RPBE": [-0.28, 0.88, 5.5, 6.7, 7.6], "bonds_at_the_saddle": "N–H 1.57 Å", "log10_prefactor": 14.4}, {"step": "N2H4* → N2H4(g)", "rev-vdW-DF2": [1.56, 1.56, 1.1, 3.8, 5.7], "r²SCAN+rVV10": [1.76, 1.76, -1.0, 2.1, 4.2], "optB88-vdW": [1.52, 1.52, 1.6, 4.2, 6.0], "RPBE": [0.6, 0.6, 11.4, 12.3, 12.9], "log10_prefactor": 17.6}], "acac*": [{"step": "acac* → CH3C(O)CHC(CH2)O* + H*", "rev-vdW-DF2": [-0.29, 0.39, 10.5, 11.1, 11.4], "r²SCAN+rVV10": [-0.41, 0.32, 11.2, 11.6, 11.9], "optB88-vdW": [-0.25, 0.46, 9.8, 10.4, 10.9], "RPBE": [-0.26, 0.43, 10.1, 10.7, 11.2], "bonds_at_the_saddle": "C–H 1.42 Å", "log10_prefactor": 14.5}, {"step": "acac* + N2H4* → Hacac* + NH2NH*", "values": "as above"}]}, "the_precursor_alone": {"about": "One dose and purge of the precursor on the clean face at 400 °C, in rev-vdW-DF2's simulation.", "gases_given_off_less_taken_up_per_nm2": {"H2(g)": 6.1, "CO(g)": 3.5, "Rh(acac)3(g)": -0.58}, "left_on_each_nm2": {"C*": 4.0, "C2*": 0.59}, "one_of_its_routes": "Rh(acac)3(g) → Rh(s) + 6 CO(g) + 21/2 H2(g) + 9 C*", "steps": [{"step": "Rh(acac)3(g) → Rh(acac)3*", "values": "as above"}, {"step": "Rh(acac)3* → Rh(CH3C(O)CHC(CH2)O)(acac)2* + H*", "values": "as above"}, {"step": "Rh(CH3C(O)CHC(CH2)O)(acac)2* → Rh(acac)2* + CH3C(O)CHC(CH2)O*", "values": "as above"}, {"step": "Rh(acac)2* → Rh(CH3C(O)CHC(CH2)O)(acac)* + H*", "values": "as above"}, {"step": "Rh(CH3C(O)CHC(CH2)O)(acac)* → Rh(acac)* + CH3C(O)CHC(CH2)O*", "values": "as above"}, {"step": "Rh(acac)* → Rh(CH3C(O)CHC(CH2)O)* + H*", "values": "as above"}, {"step": "Rh(CH3C(O)CHC(CH2)O)* → Rh* + CH3C(O)CHC(CH2)O*", "values": "as above"}, {"step": "CH3C(O)CHC(CH2)O* → CH2C(O)CHC(CH2)O* + H*", "times": "3", "values": "as above"}, {"step": "CH2C(O)CHC(CH2)O* → CH2C(O)CHC(CH)O* + H*", "times": "3", "values": "as above"}, {"step": "CH2C(O)CHC(CH)O* → CH2C(O)CHCO* + CH*", "times": "3", "values": "as above"}, {"step": "CH2C(O)CHCO* → CH2C(CH)O* + CO*", "times": "3", "values": "as above"}, {"step": "CH2C(CH)O* → CH2C(C)O* + H*", "times": "3", "values": "as above"}, {"step": "CH2C(C)O* → CH2CO* + C*", "times": "3", "values": "as above"}, {"step": "CH2CO* → CHCO* + H*", "times": "3", "values": "as above"}, {"step": "CHCO* → CO* + CH*", "times": "3", "values": "as above"}, {"step": "CO* → CO(g)", "times": "6", "values": "as above"}, {"step": "CH* → C* + H*", "times": "6", "values": "as above"}, {"step": "2 H* → H2*, with no saddle by assumption", "times": "21/2", "values": "as above"}, {"step": "H2* → H2(g)", "times": "21/2", "values": "as above"}, {"step": "Rh* → Rh(s)", "values": "as above"}]}, "by_thermodynamics": {"about": "Each reactant's most favourable overall reaction by itself or with the film, whatever its rate, among the calculated solids and this network's gases, by rev-vdW-DF2's free energy at 300 °C.", "Rh(acac)3": {"reaction": "Rh(acac)3(g) → Rh(s) + 27/4 C(s) + 3 CO2(g) + 21/4 CH4(g)", "electronic energy, and free energy at 200, 300 and 400 °C with each gas at 1 bar, in eV": {"rev-vdW-DF2": [-4.12, -9.22, -10.18, -11.11], "r²SCAN+rVV10": [-3.84, -8.94, -9.89, -10.83], "optB88-vdW": [-4.01, -9.11, -10.07, -11.0], "RPBE": [-4.95, -10.05, -11.01, -11.94]}, "agreement": "The functionals agree on the sign at 300 °C, where they differ by up to 1.12 eV, or 11% of its mean size."}, "N2H4": {"reaction": "N2H4(g) → 2 H2(g) + N2(g)", "electronic energy, and free energy at 200, 300 and 400 °C with each gas at 1 bar, in eV": {"rev-vdW-DF2": [-0.21, -1.88, -2.13, -2.38], "r²SCAN+rVV10": [-0.06, -1.73, -1.98, -2.23], "optB88-vdW": [-0.34, -2.0, -2.25, -2.51], "RPBE": [-0.4, -2.07, -2.32, -2.57]}, "agreement": "The functionals agree on the sign at 300 °C, where they differ by up to 0.34 eV, or 16% of its mean size."}}, "decomposition_in_the_gas": {"method": "Single points in Gaussian bases in our DFT code, on PBE0-D3(BJ) structures, for the single steps that a search with the learned potential OrbMol-v2 found likeliest. Saddles have transition-state theory's rates, and bonds that break without one a ceiling, from rejoining at every collision. The rates are for 10 Pa of the vapour in 100 Pa of N2, and are forward ones alone, so less is lost where the products rejoin. Surfaces, chains and routes of several steps aren't counted, and can be far faster. Against 5 measured rates of silanes' and aluminium alkyls' eliminations at high pressure, the rates were off by a mean factor of 18.1 in ωB97M-V, 19.8 in PBE0-D3(BJ) and 86.0 in r²SCAN-D4. As free-energy barriers, in ωB97M-V, 8 differences between them of over 0.2 eV (0.68 on average) were 29% off, and 100% had the right sign. So ωB97M-V missed our pass mark (tenfold, with differences under 50% off and 85% right in sign). No transition metal's rate was checked, nor the slowing at low pressure. These rates aren't in the simulation.", "Rh(acac)3": {"fastest_at_400_°C": "Rh(acac)3 → Rh(acac)2 + acac", "log10 of a ceiling on the calculated channels' forward rate per second at 200, 300 and 400 °C": {"ωB97M-V": [-8.3, -3.0, 0.8], "PBE0-D3(BJ)": [-8.3, -2.9, 0.8], "r²SCAN-D4": [-11.1, -5.8, -1.7], "ωB97M(2)": [-11.8, -5.9, -1.7]}}, "N2H4": {"fastest_at_400_°C": "N2H4 → 2 NH2", "doubts": ["The total lacks N2H4 → NHNH + H2, which has no rate but may be faster."], "log10 of a ceiling on the calculated channels' forward rate per second at 200, 300 and 400 °C": {"ωB97M-V": [-16.7, -11.6, -8.0], "PBE0-D3(BJ)": [-16.1, -11.1, -7.6], "r²SCAN-D4": [-13.5, -9.0, -5.9], "ωB97M(2)": [-16.8, -11.7, -8.1], "CCSD(T)": [-15.6, -10.7, -7.3]}}}}, "simulated_growth": {"about": "Simulated every 25 °C. Growth is the metal's atoms a nm² in the last cycle, and counts from 0.15. It's unlimited, as in chemical vapour deposition, if it's over 30 or if a dose of the precursor by itself still deposits over a quarter as much after 200 to 1,900 s of it, on the shared steps, which lack any traps or routes that this cycle's add. That deposit may then still be changing, by tenfold or more. What one reactant deposits otherwise is named at about that share, and etching is a net loss of the metal. Such rates assume an endless supply of gas. Self-limited growth needn't be saturated, since the cycle may clear the residues that stop a reactant by itself. A window is where growth is self-limited, the metal's share of the deposit is within 9 at.% of the film's, the precursor doesn't go on depositing with its residues, and no foreign solid is named. One is named only if it's favoured at the end of every dose (in unlimited growth, of the precursor's), among the elements and the incomplete set of compounds, nearly all binary, that were calculated. The face also has to hold over one atom a nm² of each of its foreign elements, even if only in whole ligands, so a solid may be favoured within a window too. Of several, the one that gains most for each of its atoms is named, though another may be more stable. All four functionals put every checked deposition from a halide, a carbonyl or RuO4 too far uphill, by about half of its enthalpy's mean size, so a lack of growth, or etching, may be false even where they agree.", "doubt": "The precursor's carbon has no sink in the model's main runs, so any that stays shuts the face, and limits the growth by assumption. A lack of deposition by the precursor alone, or a window's upper end, is therefore no sign that it's stable. In the other limit, if its carbon can also become graphite with no barrier, which may be too easy, the precursor alone first goes on depositing at 225 °C in rev-vdW-DF2. Only bare C atoms and chains become graphite, so any other fragments can jam the face, and delay that by over 100 K.", "rev-vdW-DF2": {"outcomes": {"50 to 200 °C": "no growth of Rh, with solid C favoured", "225 to 650 °C": "self-limited growth"}, "°C": [100, 150, 200, 250, 300, 350, 400], "Rh in a cycle": [0, 0, 0.12, 0.83, 0.93, 0.83, 0.89], "Rh from the precursor alone, with no sink for its carbon": [0, 0, 0, 0, 0, 0, 0], "Rh from the precursor alone, if its residues can form solids, and its carbon graphite, with no barrier": [0, 0, 0.063, 1.3, 15, 120, 770], "earlier_cycles_that_did_grow_where_the_last_doesn't,_if_ten_or_more": {"200 °C": 11}, "C left in broken ligands by its first dose": [8.2, 8.8, 8.0, 7.2, 6.6, 5.9, 5.2], "at_200_°C_where_the_cycles_give_no_growth": {"left_on_each_nm2": {"N*": 7.9, "CO*": 6.8, "CN*": 0.19}, "most_limiting_step": "CO* → CO(g), in the dose and purge of Rh(acac)3. Its barrier on the bare face is 2.10 eV. Made ten times faster both ways, it raises the growth a few cycles later from 0.12 to 0.47, the most of 32 tried that pile up no residue. Over the last 20 of 200 more cycles the mean growth is 0.47 with that haste, and 0.12 without."}}, "r²SCAN+rVV10": {"outcomes": {"50 to 225 °C": "no growth of Rh, with solid C favoured", "250 to 650 °C": "self-limited growth"}, "°C": [100, 150, 200, 250, 300, 350, 400], "Rh in a cycle": [0, 0, 0.015, 0.52, 1.0, 1.1, 1.1], "Rh from the precursor alone, with no sink for its carbon": [0, 0.0091, 0, 0, 0, 0, 0], "Rh from the precursor alone, if its residues can form solids, and its carbon graphite, with no barrier": [0, 0.02, 0.038, 0.66, 7.9, 73, 460], "C left in broken ligands by its first dose": [8.3, 8.5, 11, 7.8, 7.9, 7.7, 7.3], "at_225_°C_where_the_cycles_give_no_growth": {"left_on_each_nm2": {"N*": 7.7, "CH*": 3.1, "CO*": 3.0, "C*": 0.9}, "most_limiting_step": "CO* → CO(g), in the dose and purge of Rh(acac)3. Its barrier on the bare face is 2.30 eV. Made ten times faster both ways, it raises the growth a few cycles later from 0.14 to 0.29, the most of 29 tried that pile up no residue. Over the last 20 of 200 more cycles the mean growth is 0.29 with that haste, and 0.14 without."}}, "optB88-vdW": {"outcomes": {"50 to 175 °C": "no growth of Rh, with solid C favoured", "200 °C": "self-limited growth, with solid C favoured", "225 to 650 °C": "self-limited growth"}, "°C": [100, 150, 200, 250, 300, 350, 400], "Rh in a cycle": [0, 0.0088, 0.38, 0.95, 0.94, 0.86, 0.92], "Rh from the precursor alone, with no sink for its carbon": [0.005, 0, 0, 0, 0, 0, 0], "Rh from the precursor alone, if its residues can form solids, and its carbon graphite, with no barrier": [0.0052, 0.014, 0.28, 5.0, 55, 430, 2500], "C left in broken ligands by its first dose": [8.8, 9.8, 8.0, 7.5, 7.0, 6.2, 5.3], "at_175_°C_where_the_cycles_give_no_growth": {"left_on_each_nm2": {"N*": 7.8, "CO*": 3.8, "CH*": 2.5, "C*": 0.64}}}, "RPBE": {"outcomes": {"50 to 650 °C": "no growth of Rh"}, "°C": [100, 150, 200, 250, 300, 350, 400], "Rh in a cycle": [0, 0, 0, 0, 0, 0, 0], "Rh from the precursor alone, with no sink for its carbon": [0, 0, 0, 0, 0, 0, 0], "Rh from the precursor alone, if its residues can form solids, and its carbon graphite, with no barrier": [0, 0, 0, 0, 0, 0, 0], "C left in broken ligands by its first dose": [0, 0, 0, 0, 0, 0, 0], "at_400_°C_where_the_cycles_give_no_growth": {"left_on_each_nm2": {"N*": 4.6}}}, "rev-vdW-DF2, if every adsorbate crowds every other": {"50 to 150 °C": "no growth of Rh, with solid C favoured", "175 to 375 °C": "no growth of Rh", "400 to 650 °C": "self-limited growth"}}, "one_simulated_cycle": {"about": "Cycle 3 of rev-vdW-DF2's simulation at 325 °C, on each nm². Only the largest amounts are given.", "doses": [{"dose": "Rh(acac)3", "gases_given_off_less_taken_up": {"H2(g)": 7.6, "CO(g)": 5.2, "HCN(g)": 3.1, "Rh(acac)3(g)": -0.87, "CH2CO(g)": 0.0052}, "left_after_its_purge": {"C*": 4.2, "N*": 3.3, "C2*": 0.25}}, {"dose": "N2H4", "gases_given_off_less_taken_up": {"H2(g)": 520, "N2H4(g)": -320, "N2(g)": 200, "NHNH(g)": 110, "HCN(g)": 4.7, "NH3(g)": 1.7}, "left_after_its_purge": {"N*": 6.4}}]}, "simulated_window_up_to_400_°C": {"rev-vdW-DF2": "225 to 400 °C", "r²SCAN+rVV10": "250 to 400 °C", "optB88-vdW": "225 to 400 °C", "RPBE": "none", "agreement": "The functionals disagree on whether there is one.", "rev-vdW-DF2, if every adsorbate crowds every other": "400 °C", "what the precursor's own deposition leaves of each window if its carbon can also become graphite with no barrier": {"rev-vdW-DF2": "none", "r²SCAN+rVV10": "none", "optB88-vdW": "none"}, "caveat": "Within rev-vdW-DF2's window, a long dose of the precursor by itself favours solid C. It might go on decomposing on that solid, which the model can't show, so a real window may end far lower.", "solids_within_a_cycle": "At 325 °C rev-vdW-DF2 favours solid C after Rh(acac)3, by 0.88 eV an atom. The model keeps such atoms on top, for another dose to remove, so a real film may be less pure, or that solid.", "self-limited growth, without the window's other conditions": {"rev-vdW-DF2": "225 to 400 °C", "r²SCAN+rVV10": "250 to 400 °C", "optB88-vdW": "200 to 400 °C", "RPBE": "none"}}}